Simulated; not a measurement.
{"formula": "Co5MnS8", "space_group": "F-43m", "property": "magnetic ordering temperature, exchange couplings and magnons", "method": {"name": "r²SCAN linear response, with a classical Monte Carlo", "program": "The DFT code and UppASD 6.0.2"}, "notes": ["The spins are turned slightly, with all the electrons free to relax, and the energy is mapped on E = −Σ J e·e over pairs of unit vectors, so a positive J favours parallel spins.", "In a ferrimagnet the Curie–Weiss temperature describes only the susceptibility far above the transition, and says little about the transition itself.", "The magnons are from linear spin-wave theory without anisotropy.", "The Curie–Weiss temperature is much rougher than an ordering temperature, and can have the wrong sign where couplings compete.", "A coupling's neighbours are the number of such pairs that an atom of its first site has, on average.", "An element's sites are numbered as they come in the structure.", "The remaining notes are on the crystal's structure and ground state.", "r²SCAN's large moments can open a gap in a chalcogenide or pnictide of Fe, Co or Ni that is really a metal, as FeSe is, though a real gap may also be over twice as wide.", "r²SCAN can choose the wrong magnetic order, or give one to a crystal that really has none."], "values": {"curie_temperature_K": 261, "mean_field_temperature_K": 327, "curie_weiss_temperature_K": -171, "model_keeps_the_order": true, "magnon_bandwidth_meV": 49, "spin_wave_stiffness_meV_Å2": 920, "exchange_stiffness_pJ_per_m": 3.4, "mean_spins_with_what_they_induce_μB": {"Co1": 2.75, "Mn": 4.75}, "chief_couplings": [{"pair": "Co1–Mn", "distance_Å": 4.13, "neighbours": 4, "spins": "opposed", "J_meV": -13.9}, {"pair": "Co1–Mn", "distance_Å": 7.92, "neighbours": 12, "spins": "opposed", "J_meV": -1.3}, {"pair": "Co1–Co1", "distance_Å": 6.75, "neighbours": 12, "spins": "parallel", "J_meV": -0.6}, {"pair": "Mn–Mn", "distance_Å": 6.75, "neighbours": 12, "spins": "parallel", "J_meV": 1.3}, {"pair": "Mn–Mn", "distance_Å": 9.55, "neighbours": 6, "spins": "parallel", "J_meV": 2.5}]}, "structure": {"cell": {"a": 9.547}, "sites": [["Co", "4a", 0, 0, 0], ["Co", "16e", 0.6252, 0.6252, 0.6252], ["Mn", "4c", 0.25, 0.25, 0.25], ["S", "16e", 0.3898, 0.3898, 0.3898], ["S", "16e", 0.8626, 0.8626, 0.8626]], "relaxed_in": "r²SCAN", "starting_structure": "a calculated one from the Alexandria database"}, "ground_state": {"method": "r²SCAN", "program": "dft", "energy_above_hull_meV_per_atom": 9, "magnetic_order": "ferrimagnetic"}, "notes_on_the_results": {"notes": ["In this calculation it is an insulator.", "All of one atom's couplings add up to: Co1 +67.4, Mn +98.4 meV. In such a sum each counts as positive where it favours this order. The model fades them out between 7 and 14 Å, and each sum is of the faded ones, though the chief couplings are given whole. In the model, parallel spins lie 72 meV per spin above this order, with the structure held.", "In the model this order is stable against every small turn, so no spiral, canting or other order lies lower.", "The response is on a k-mesh of 125 points, with a smearing of 0.05 eV.", "With the same couplings, quantum spins that all had one S would have mean-field and Curie–Weiss temperatures (S + 1)/S times as large as these classical ones. But the model's moments differ in size, and if the real spins do too, no such factor holds.", "For Cr, Mn, Fe and Ni, r²SCAN's couplings are usually too strong (judging by Alaei et al., arXiv:2504.15764). Classical spins order too low, which partly hides that in the temperature."]}, "run_times": {"this_property": ["r²SCAN single point (14 atoms, 4×4×4 k-mesh, spin-polarised, light settings): 19 s on 4 vCPUs (AMD EPYC).", "r²SCAN single point with exchange couplings (14 atoms, 5×5×5 k-mesh, spin-polarised): 3.9 min on 16 vCPUs (Intel Xeon).", "UppASD, classical Heisenberg Monte Carlo temperature scan with the model's ground state and spin waves (2 spins and 98 couplings per cell, supercells of some thousands of spins): 1.7 min on 2 vCPUs (AMD EPYC).", "Together these used 67 vCPU-minutes."]}}